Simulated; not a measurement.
{"material": "amorphous Sm₀.₈Nb₀.₂O₁.₇ on GaN", "family": "amorphous insulators on GaN and silicon carbide", "design": {"channel": "GaN", "host": "Sm", "guest": "Nb", "share": 0.2, "nitrogen": 0}, "what": "one periodic stack of partly crystallised Sm₀.₈Nb₀.₂O₁.₇ and GaN(0001), with two interfaces", "formula": "Ga120Nb7Sm29H18N120O70", "method": "Quenched from the melt with the learned potential PET-MAD, and partly relaxed in r²SCAN (our DFT code) with the channel's inner planes held. The barriers use this stack's line-up, HSE06 edges for the channel, and dielectric-dependent PBE0 edges for the vibrating glass. The channel is two mirrored halves, whose backs are capped with hydrogen and face each other across a gap.", "check_against_measurements": {"summary": "Barriers for holes were compared with 18 photoemission values from three groups, mostly of simple oxides on GaN. A change of insulator within one group's values was 0.63 eV off, against 1.03 eV for predicting no change, but among the metal oxides alone it was hardly better than predicting no change. Barriers for electrons failed the same check (1.6 eV off, no better than no change), and oxynitrides, the interface's own dipole and the other properties are unchecked.", "properties": {"barrier for holes": {"bar": "missed, with an error in a change of 0.63 eV, where 0.5 was allowed and predicting no change gives 1.03", "least_change_taken_as_resolved": "0.65 eV"}}, "failed": {"barrier for electrons": "an error in a change of 1.63 eV, against a bar of 0.50 and 1.60 for predicting no change"}}, "known_limit": "Against 12 measured cases on GaN and SiC, ten of this method's conduction edges were within about 0.8 eV, as often high as low. MgO's was about 3 eV too low, and that of an oxide of Al and Ti 1.5 eV too high. So a change in the barrier for electrons between insulators was no better than predicting none. Where our DFT code holds a lanthanide's 4f shell in the core, it uses pslibrary's PAW files with an added f projector. That projector was set by agreement with VASP, so a repeat in VASP isn't wholly independent.", "caveats": ["The learned potential treated Sm as Y. DFT has Sm with its 4f shell in the core, so the edges leave out any 4f levels.", "By our own rule, a cell is partly crystallised if its cations' strongest Bragg peak is over half a perfect crystal's. Glassy ones have 0.15 to 0.4 of it, and some lie between.", "The hybrid's gaps of these glasses can miss those of real films by about 2 eV either way. Silica's is 9.9 eV against a measured 8.9 (Afanas'ev and Stesmans, 2000), and MgO's barriers on GaN are 2.3 eV for holes and 0.1 for electrons, against a measured 1.2 and 2.8 (Supardan and colleagues, 2019)."], "quench_ps": 13.8, "partly_crystallised": true, "strongest_bragg_peak_of_the_cations": 0.62, "barriers_ev": {"electrons": 1.063, "holes": 1.088}, "r2scan_gap_at_one_k_point_ev": 2.038, "largest_force_left_ev_angstrom": 0.388, "structure_from_learned_potential": {"lattice_angstrom": [[9.567, 5.524, 0.0], [-9.567, 5.524, 0.0], [0.0, 0.0, 45.19]], "sites_fractional": [["Ga", 0.9995, 0.5006, 0.6227], ["Ga", 0.1623, 0.8315, 0.6222], ["Ga", 0.0034, 0.0072, 0.6217], ["Ga", 0.1672, 0.3334, 0.6202], ["Ga", 0.3282, 0.6595, 0.6214], ["Ga", 0.3362, 0.1645, 0.6199], ["Ga", 0.4947, 0.4972, 0.6195], ["Ga", 0.669, 0.834, 0.6192], ["Ga", 0.5041, 0.9988, 0.6221], ["Ga", 0.6664, 0.3348, 0.6206], ["Ga", 0.8259, 0.6648, 0.6224], ["Ga", 0.8349, 0.1699, 0.6239], ["N", 0.1642, 0.6665, 0.6071], ["N", 0.3338, 0.9949, 0.6074], ["N", 0.1703, 0.1676, 0.6061], ["N", 0.3321, 0.4992, 0.6055], ["N", 0.4983, 0.8299, 0.6076], ["N", 0.5001, 0.3345, 0.6062], ["N", 0.6633, 0.6642, 0.6064], ["N", 0.8349, 0.0031, 0.6071], ["N", 0.6668, 0.1667, 0.6074], ["N", 0.8339, 0.5031, 0.6075], ["N", 0.9952, 0.8327, 0.6083], ["N", 0.999, 0.3341, 0.6074], ["Ga", 0.166, 0.6664, 0.5641], ["Ga", 0.3334, 0.9987, 0.564], ["Ga", 0.1671, 0.1668, 0.5634], ["Ga", 0.333, 0.5, 0.563], ["Ga", 0.4992, 0.8328, 0.5639], ["Ga", 0.5002, 0.3335, 0.5632], ["Ga", 0.6667, 0.6662, 0.5633], ["Ga", 0.8343, 0.0014, 0.5639], ["Ga", 0.667, 0.1664, 0.5641], ["Ga", 0.8341, 0.5008, 0.5641], ["Ga", 0.9993, 0.8332, 0.5644], ["Ga", 0.9993, 0.3334, 0.5642], ["N", 0.0, 0.5, 0.5493], ["N", 0.1667, 0.8333, 0.5493], ["N", 0.0, 0.0, 0.5493], ["N", 0.1667, 0.3333, 0.5493], ["N", 0.3333, 0.6667, 0.5493], ["N", 0.3333, 0.1667, 0.5493], ["N", 0.5, 0.5, 0.5493], ["N", 0.6667, 0.8333, 0.5493], ["N", 0.5, 0.0, 0.5493], ["N", 0.6667, 0.3333, 0.5493], ["N", 0.8333, 0.6667, 0.5493], ["N", 0.8333, 0.1667, 0.5493], ["Ga", 0.0, 0.5, 0.5059], ["Ga", 0.1667, 0.8333, 0.5059], ["Ga", 0.0, 0.0, 0.5059], ["Ga", 0.1667, 0.3333, 0.5059], ["Ga", 0.3333, 0.6667, 0.5059], ["Ga", 0.3333, 0.1667, 0.5059], ["Ga", 0.5, 0.5, 0.5059], ["Ga", 0.6667, 0.8333, 0.5059], ["Ga", 0.5, 0.0, 0.5059], ["Ga", 0.6667, 0.3333, 0.5059], ["Ga", 0.8333, 0.6667, 0.5059], ["Ga", 0.8333, 0.1667, 0.5059], ["N", 0.1667, 0.6667, 0.4918], ["N", 0.3333, 1.0, 0.4918], ["N", 0.1667, 0.1667, 0.4918], ["N", 0.3333, 0.5, 0.4918], ["N", 0.5, 0.8333, 0.4918], ["N", 0.5, 0.3333, 0.4918], ["N", 0.6667, 0.6667, 0.4918], ["N", 0.8333, 1.0, 0.4918], ["N", 0.6667, 0.1667, 0.4918], ["N", 0.8333, 0.5, 0.4918], ["N", 0.0, 0.8333, 0.4918], ["N", 1.0, 0.3333, 0.4918], ["Ga", 0.1667, 0.6667, 0.4485], ["Ga", 0.3333, 1.0, 0.4485], ["Ga", 0.1667, 0.1667, 0.4485], ["Ga", 0.3333, 0.5, 0.4485], ["Ga", 0.5, 0.8333, 0.4485], ["Ga", 0.5, 0.3333, 0.4485], ["Ga", 0.6667, 0.6667, 0.4485], ["Ga", 0.8333, 1.0, 0.4485], ["Ga", 0.6667, 0.1667, 0.4485], ["Ga", 0.8333, 0.5, 0.4485], ["Ga", 0.0, 0.8333, 0.4485], ["Ga", 1.0, 0.3333, 0.4485], ["N", 0.0, 0.5, 0.4343], ["N", 0.1667, 0.8333, 0.4343], ["N", 0.0, 0.0, 0.4343], ["N", 0.1667, 0.3333, 0.4343], ["N", 0.3333, 0.6667, 0.4343], ["N", 0.3333, 0.1667, 0.4343], ["N", 0.5, 0.5, 0.4343], ["N", 0.6667, 0.8333, 0.4343], ["N", 0.5, 0.0, 0.4343], ["N", 0.6667, 0.3333, 0.4343], ["N", 0.8333, 0.6667, 0.4343], ["N", 0.8333, 0.1667, 0.4343], ["Ga", 0.0, 0.5, 0.391], ["Ga", 0.1667, 0.8333, 0.391], ["Ga", 0.0, 0.0, 0.391], ["Ga", 0.1667, 0.3333, 0.391], ["Ga", 0.3333, 0.6667, 0.391], ["Ga", 0.3333, 0.1667, 0.391], ["Ga", 0.5, 0.5, 0.391], ["Ga", 0.6667, 0.8333, 0.391], ["Ga", 0.5, 0.0, 0.391], ["Ga", 0.6667, 0.3333, 0.391], ["Ga", 0.8333, 0.6667, 0.391], ["Ga", 0.8333, 0.1667, 0.391], ["N", 0.1667, 0.6667, 0.3768], ["N", 0.3333, 1.0, 0.3768], ["N", 0.1667, 0.1667, 0.3768], ["N", 0.3333, 0.5, 0.3768], ["N", 0.5, 0.8333, 0.3768], ["N", 0.5, 0.3333, 0.3768], ["N", 0.6667, 0.6667, 0.3768], ["N", 0.8333, 1.0, 0.3768], ["N", 0.6667, 0.1667, 0.3768], ["N", 0.8333, 0.5, 0.3768], ["N", 0.0, 0.8333, 0.3768], ["N", 1.0, 0.3333, 0.3768], ["H", 0.3333, 1.0, 0.3543], ["H", 0.1667, 0.1667, 0.3543], ["H", 0.3333, 0.5, 0.3543], ["H", 0.5, 0.8333, 0.3543], ["H", 0.6667, 0.6667, 0.3543], ["H", 0.6667, 0.1667, 0.3543], ["H", 0.8333, 0.5, 0.3543], ["H", 0.0, 0.8333, 0.3543], ["H", 1.0, 0.3333, 0.3543], ["Ga", 0.0015, 0.5009, 0.0009], ["Ga", 0.1702, 0.8335, 0.9994], ["Ga", 0.0066, 0.0051, 0.9996], ["Ga", 0.1682, 0.3329, 0.0014], ["Ga", 0.3399, 0.6651, 0.0001], ["Ga", 0.3376, 0.1628, 0.9984], ["Ga", 0.5028, 0.4963, 0.0094], ["Ga", 0.6689, 0.8296, 0.9993], ["Ga", 0.5047, 0.9957, 0.9982], ["Ga", 0.6723, 0.3321, 0.9974], ["Ga", 0.8371, 0.6645, 0.9998], ["Ga", 0.8378, 0.1693, 0.999], ["N", 0.1712, 0.6658, 0.0138], ["N", 0.3389, 0.9987, 0.0136], ["N", 0.1747, 0.1694, 0.0143], ["N", 0.3356, 0.4975, 0.0155], ["N", 0.5047, 0.8319, 0.0145], ["N", 0.5041, 0.3293, 0.0141], ["N", 0.6702, 0.6647, 0.015], ["N", 0.8357, 0.0003, 0.0131], ["N", 0.6695, 0.1653, 0.0131], ["N", 0.8339, 0.4977, 0.0145], ["N", 0.0024, 0.8344, 0.0139], ["N", 0.0022, 0.3335, 0.0148], ["Ga", 0.1671, 0.6669, 0.0571], ["Ga", 0.3343, 0.9995, 0.0567], ["Ga", 0.1679, 0.1667, 0.0573], ["Ga", 0.3316, 0.5, 0.0588], ["Ga", 0.5009, 0.834, 0.0572], ["Ga", 0.5005, 0.3298, 0.058], ["Ga", 0.6695, 0.6691, 0.0585], ["Ga", 0.834, 0.0006, 0.0567], ["Ga", 0.667, 0.1662, 0.0565], ["Ga", 0.8329, 0.4993, 0.0572], ["Ga", 0.0008, 0.8338, 0.057], ["Ga", 0.9994, 0.333, 0.0576], ["N", 0.0, 0.5, 0.0716], ["N", 0.1667, 0.8333, 0.0716], ["N", 0.0, 0.0, 0.0716], ["N", 0.1667, 0.3333, 0.0716], ["N", 0.3333, 0.6667, 0.0716], ["N", 0.3333, 0.1667, 0.0716], ["N", 0.5, 0.5, 0.0716], ["N", 0.6667, 0.8333, 0.0716], ["N", 0.5, 0.0, 0.0716], ["N", 0.6667, 0.3333, 0.0716], ["N", 0.8333, 0.6667, 0.0716], ["N", 0.8333, 0.1667, 0.0716], ["Ga", 0.0, 0.5, 0.1149], ["Ga", 0.1667, 0.8333, 0.1149], ["Ga", 0.0, 0.0, 0.1149], ["Ga", 0.1667, 0.3333, 0.1149], ["Ga", 0.3333, 0.6667, 0.1149], ["Ga", 0.3333, 0.1667, 0.1149], ["Ga", 0.5, 0.5, 0.1149], ["Ga", 0.6667, 0.8333, 0.1149], ["Ga", 0.5, 0.0, 0.1149], ["Ga", 0.6667, 0.3333, 0.1149], ["Ga", 0.8333, 0.6667, 0.1149], ["Ga", 0.8333, 0.1667, 0.1149], ["N", 0.1667, 0.6667, 0.1291], ["N", 0.3333, 1.0, 0.1291], ["N", 0.1667, 0.1667, 0.1291], ["N", 0.3333, 0.5, 0.1291], ["N", 0.5, 0.8333, 0.1291], ["N", 0.5, 0.3333, 0.1291], ["N", 0.6667, 0.6667, 0.1291], ["N", 0.8333, 1.0, 0.1291], ["N", 0.6667, 0.1667, 0.1291], ["N", 0.8333, 0.5, 0.1291], ["N", 0.0, 0.8333, 0.1291], ["N", 1.0, 0.3333, 0.1291], ["Ga", 0.1667, 0.6667, 0.1724], ["Ga", 0.3333, 1.0, 0.1724], ["Ga", 0.1667, 0.1667, 0.1724], ["Ga", 0.3333, 0.5, 0.1724], ["Ga", 0.5, 0.8333, 0.1724], ["Ga", 0.5, 0.3333, 0.1724], ["Ga", 0.6667, 0.6667, 0.1724], ["Ga", 0.8333, 1.0, 0.1724], ["Ga", 0.6667, 0.1667, 0.1724], ["Ga", 0.8333, 0.5, 0.1724], ["Ga", 0.0, 0.8333, 0.1724], ["Ga", 1.0, 0.3333, 0.1724], ["N", 0.0, 0.5, 0.1866], ["N", 0.1667, 0.8333, 0.1866], ["N", 0.0, 0.0, 0.1866], ["N", 0.1667, 0.3333, 0.1866], ["N", 0.3333, 0.6667, 0.1866], ["N", 0.3333, 0.1667, 0.1866], ["N", 0.5, 0.5, 0.1866], ["N", 0.6667, 0.8333, 0.1866], ["N", 0.5, 0.0, 0.1866], ["N", 0.6667, 0.3333, 0.1866], ["N", 0.8333, 0.6667, 0.1866], ["N", 0.8333, 0.1667, 0.1866], ["Ga", 0.0, 0.5, 0.2299], ["Ga", 0.1667, 0.8333, 0.2299], ["Ga", 0.0, 0.0, 0.2299], ["Ga", 0.1667, 0.3333, 0.2299], ["Ga", 0.3333, 0.6667, 0.2299], ["Ga", 0.3333, 0.1667, 0.2299], ["Ga", 0.5, 0.5, 0.2299], ["Ga", 0.6667, 0.8333, 0.2299], ["Ga", 0.5, 0.0, 0.2299], ["Ga", 0.6667, 0.3333, 0.2299], ["Ga", 0.8333, 0.6667, 0.2299], ["Ga", 0.8333, 0.1667, 0.2299], ["N", 0.1667, 0.6667, 0.2441], ["N", 0.3333, 1.0, 0.2441], ["N", 0.1667, 0.1667, 0.2441], ["N", 0.3333, 0.5, 0.2441], ["N", 0.5, 0.8333, 0.2441], ["N", 0.5, 0.3333, 0.2441], ["N", 0.6667, 0.6667, 0.2441], ["N", 0.8333, 1.0, 0.2441], ["N", 0.6667, 0.1667, 0.2441], ["N", 0.8333, 0.5, 0.2441], ["N", 0.0, 0.8333, 0.2441], ["N", 1.0, 0.3333, 0.2441], ["H", 0.3333, 1.0, 0.2666], ["H", 0.1667, 0.1667, 0.2666], ["H", 0.3333, 0.5, 0.2666], ["H", 0.5, 0.8333, 0.2666], ["H", 0.6667, 0.6667, 0.2666], ["H", 0.6667, 0.1667, 0.2666], ["H", 0.8333, 0.5, 0.2666], ["H", 0.0, 0.8333, 0.2666], ["H", 1.0, 0.3333, 0.2666], ["O", 0.9234, 0.7309, 0.8407], ["O", 0.408, 0.4007, 0.9104], ["O", 0.9237, 0.9579, 0.8349], ["O", 0.8722, 0.9312, 0.7818], ["Sm", 0.7192, 0.9962, 0.6921], ["Nb", 0.0184, 0.9026, 0.806], ["O", 0.8386, 0.6596, 0.9596], ["Nb", 0.2934, 0.0363, 0.7471], ["O", 0.2334, 0.7069, 0.865], ["O", 0.7776, 0.1228, 0.7358], ["O", 0.6835, 0.6, 0.9032], ["Sm", 0.5196, 0.1733, 0.688], ["O", 0.0178, 0.6951, 0.9047], ["O", 0.8595, 0.1874, 0.9571], ["O", 0.6246, 0.3286, 0.8975], ["O", 0.6653, 0.3442, 0.661], ["O", 0.1158, 0.014, 0.8987], ["O", 0.6442, 0.0824, 0.8977], ["Sm", 0.7544, 0.7544, 0.8655], ["O", 0.1201, 0.2766, 0.7199], ["Sm", 0.7673, 0.7401, 0.7529], ["Sm", 0.085, 0.4231, 0.8072], ["O", 0.4111, 0.9807, 0.7226], ["O", 0.5279, 0.7487, 0.7103], ["Sm", 0.9906, 0.0964, 0.7464], ["O", 0.1825, 0.3402, 0.6602], ["Sm", 0.8245, 0.4903, 0.6904], ["O", 0.5561, 0.5526, 0.8505], ["O", 0.0305, 0.029, 0.662], ["O", 0.712, 0.3195, 0.7793], ["Nb", 0.0158, 0.3532, 0.9364], ["O", 0.6815, 0.8241, 0.6607], ["O", 0.6389, 0.3581, 0.8397], ["Nb", 0.0977, 0.521, 0.8747], ["O", 0.9855, 0.4823, 0.96], ["O", 0.0464, 0.2368, 0.9096], ["O", 0.8671, 0.1671, 0.8439], ["O", 0.9589, 0.4413, 0.7258], ["O", 0.6339, 0.5517, 0.7843], ["Sm", 0.5152, 0.6255, 0.9316], ["Sm", 0.9933, 0.1059, 0.8713], ["Sm", 0.0605, 0.6619, 0.7502], ["O", 0.3722, 0.2462, 0.8602], ["O", 0.1508, 0.8267, 0.6637], ["Sm", 0.4402, 0.1582, 0.8239], ["O", 0.3007, 0.5844, 0.7897], ["O", 0.8421, 0.9064, 0.7172], ["O", 0.9446, 0.2399, 0.779], ["O", 0.1615, 0.3451, 0.9604], ["O", 0.7961, 0.6607, 0.6651], ["O", 0.6161, 0.8205, 0.8401], ["Sm", 0.8181, 0.527, 0.8125], ["O", 0.5156, 0.9894, 0.6644], ["O", 0.3482, 0.9427, 0.8988], ["Sm", 0.5658, 0.3671, 0.7517], ["O", 0.9142, 0.3862, 0.9017], ["Sm", 0.4896, 0.8958, 0.8697], ["Sm", 0.4038, 0.7699, 0.7533], ["O", 0.2534, 0.8608, 0.766], ["Sm", 0.1315, 0.4563, 0.6914], ["Sm", 0.3201, 0.8132, 0.6841], ["O", 0.6676, 0.3279, 0.9573], ["Nb", 0.6035, 0.6574, 0.6857], ["Sm", 0.7535, 0.9994, 0.8108], ["Nb", 0.5203, 0.4034, 0.877], ["Sm", 0.9817, 0.848, 0.6875], ["O", 0.915, 0.681, 0.7227], ["O", 0.1425, 0.0017, 0.7202], ["Sm", 0.5089, 0.1418, 0.929], ["O", 0.1355, 0.036, 0.7757], ["O", 0.8275, 0.1615, 0.664], ["Sm", 0.807, 0.5009, 0.9259], ["O", 0.8283, 0.9301, 0.8969], ["O", 0.5051, 0.7841, 0.9082], ["O", 0.6722, 0.8051, 0.9593], ["O", 0.991, 0.4975, 0.6637], ["O", 0.9721, 0.4999, 0.7834], ["O", 0.3627, 0.6527, 0.9607], ["O", 0.3585, 0.1648, 0.6601], ["Sm", 0.9966, 0.8453, 0.9354], ["O", 0.6888, 0.3139, 0.7222], ["Sm", 0.7128, 0.9815, 0.9302], ["Sm", 0.2092, 0.2, 0.9308], ["O", 0.3551, 0.169, 0.9579], ["Sm", 0.2864, 0.7599, 0.931], ["Sm", 0.2138, 0.1975, 0.6869], ["O", 0.0361, 0.0302, 0.9598], ["Sm", 0.7451, 0.2541, 0.8637], ["O", 0.169, 0.8294, 0.959], ["O", 0.1621, 0.4214, 0.8543], ["O", 0.487, 0.5157, 0.6618], ["O", 0.9509, 0.4687, 0.8442], ["O", 0.59, 0.8044, 0.7775], ["O", 0.5629, 0.0629, 0.8356], ["Nb", 0.8346, 0.301, 0.7524], ["O", 0.9398, 0.7337, 0.7827], ["O", 0.4152, 0.1709, 0.7766], ["O", 0.1923, 0.9679, 0.8281], ["O", 0.2293, 0.6611, 0.7218], ["Sm", 0.5035, 0.6305, 0.8087], ["O", 0.3935, 0.2191, 0.7218], ["O", 0.1724, 0.5305, 0.9144], ["Sm", 0.1434, 0.8572, 0.8716], ["O", 0.518, 0.9853, 0.9575], ["O", 0.6314, 0.563, 0.7187], ["O", 0.3032, 0.6388, 0.6617]]}, "structure_after_r2scan": {"lattice_angstrom": [[9.567, 5.524, 0.0], [-9.567, 5.524, 0.0], [0.0, 0.0, 45.19]], "sites_fractional": [["Ga", 0.0004, 0.4998, 0.6214], ["Ga", 0.1594, 0.8342, 0.6216], ["Ga", 0.9999, 0.0046, 0.6199], ["Ga", 0.1664, 0.3337, 0.6201], ["Ga", 0.3335, 0.6586, 0.6203], ["Ga", 0.3367, 0.1644, 0.6191], ["Ga", 0.4973, 0.4947, 0.6189], ["Ga", 0.6672, 0.8282, 0.6192], ["Ga", 0.5016, 0.9982, 0.6213], ["Ga", 0.6651, 0.3302, 0.6191], ["Ga", 0.8295, 0.6623, 0.6188], ["Ga", 0.8347, 0.1709, 0.6235], ["N", 0.1694, 0.6686, 0.6081], ["N", 0.3329, 0.9943, 0.6067], ["N", 0.1695, 0.1675, 0.6061], ["N", 0.3327, 0.4973, 0.6052], ["N", 0.4994, 0.8292, 0.6074], ["N", 0.5003, 0.3321, 0.6052], ["N", 0.6634, 0.6626, 0.6053], ["N", 0.8299, 0.0003, 0.6073], ["N", 0.666, 0.1629, 0.6066], ["N", 0.8342, 0.4976, 0.6059], ["N", 0.996, 0.8341, 0.6061], ["N", 0.9993, 0.3333, 0.6067], ["Ga", 0.167, 0.6671, 0.5642], ["Ga", 0.3334, 0.9988, 0.5637], ["Ga", 0.1672, 0.1672, 0.5633], ["Ga", 0.3329, 0.4995, 0.5628], ["Ga", 0.4997, 0.8331, 0.5637], ["Ga", 0.5002, 0.3333, 0.5627], ["Ga", 0.6662, 0.6662, 0.5627], ["Ga", 0.8329, 0.0009, 0.5638], ["Ga", 0.667, 0.1659, 0.5637], ["Ga", 0.8338, 0.4995, 0.5632], ["Ga", 0.9999, 0.8338, 0.5633], ["Ga", 0.9993, 0.3331, 0.5639], ["N", 0.0, 0.5, 0.5493], ["N", 0.1667, 0.8333, 0.5493], ["N", 0.0, 0.0, 0.5493], ["N", 0.1667, 0.3333, 0.5493], ["N", 0.3333, 0.6667, 0.5493], ["N", 0.3333, 0.1667, 0.5493], ["N", 0.5, 0.5, 0.5493], ["N", 0.6667, 0.8333, 0.5493], ["N", 0.5, 0.0, 0.5493], ["N", 0.6667, 0.3333, 0.5493], ["N", 0.8333, 0.6667, 0.5493], ["N", 0.8333, 0.1667, 0.5493], ["Ga", 0.0, 0.5, 0.5059], ["Ga", 0.1667, 0.8333, 0.5059], ["Ga", 0.0, 0.0, 0.5059], ["Ga", 0.1667, 0.3333, 0.5059], ["Ga", 0.3333, 0.6667, 0.5059], ["Ga", 0.3333, 0.1667, 0.5059], ["Ga", 0.5, 0.5, 0.5059], ["Ga", 0.6667, 0.8333, 0.5059], ["Ga", 0.5, 0.0, 0.5059], ["Ga", 0.6667, 0.3333, 0.5059], ["Ga", 0.8333, 0.6667, 0.5059], ["Ga", 0.8333, 0.1667, 0.5059], ["N", 0.1667, 0.6667, 0.4918], ["N", 0.3333, 1.0, 0.4918], ["N", 0.1667, 0.1667, 0.4918], ["N", 0.3333, 0.5, 0.4918], ["N", 0.5, 0.8333, 0.4918], ["N", 0.5, 0.3333, 0.4918], ["N", 0.6667, 0.6667, 0.4918], ["N", 0.8333, 1.0, 0.4918], ["N", 0.6667, 0.1667, 0.4918], ["N", 0.8333, 0.5, 0.4918], ["N", 0.0, 0.8333, 0.4918], ["N", 1.0, 0.3333, 0.4918], ["Ga", 0.1667, 0.6667, 0.4485], ["Ga", 0.3333, 1.0, 0.4485], ["Ga", 0.1667, 0.1667, 0.4485], ["Ga", 0.3333, 0.5, 0.4485], ["Ga", 0.5, 0.8333, 0.4485], ["Ga", 0.5, 0.3333, 0.4485], ["Ga", 0.6667, 0.6667, 0.4485], ["Ga", 0.8333, 1.0, 0.4485], ["Ga", 0.6667, 0.1667, 0.4485], ["Ga", 0.8333, 0.5, 0.4485], ["Ga", 0.0, 0.8333, 0.4485], ["Ga", 1.0, 0.3333, 0.4485], ["N", 0.0, 0.5, 0.4343], ["N", 0.1667, 0.8333, 0.4343], ["N", 0.0, 0.0, 0.4343], ["N", 0.1667, 0.3333, 0.4343], ["N", 0.3333, 0.6667, 0.4343], ["N", 0.3333, 0.1667, 0.4343], ["N", 0.5, 0.5, 0.4343], ["N", 0.6667, 0.8333, 0.4343], ["N", 0.5, 0.0, 0.4343], ["N", 0.6667, 0.3333, 0.4343], ["N", 0.8333, 0.6667, 0.4343], ["N", 0.8333, 0.1667, 0.4343], ["Ga", 0.0, 0.5, 0.391], ["Ga", 0.1667, 0.8333, 0.391], ["Ga", 0.0, 0.0, 0.391], ["Ga", 0.1667, 0.3333, 0.391], ["Ga", 0.3333, 0.6667, 0.391], ["Ga", 0.3333, 0.1667, 0.391], ["Ga", 0.5, 0.5, 0.391], ["Ga", 0.6667, 0.8333, 0.391], ["Ga", 0.5, 0.0, 0.391], ["Ga", 0.6667, 0.3333, 0.391], ["Ga", 0.8333, 0.6667, 0.391], ["Ga", 0.8333, 0.1667, 0.391], ["N", 0.1667, 0.6667, 0.3768], ["N", 0.3333, 1.0, 0.3768], ["N", 0.1667, 0.1667, 0.3768], ["N", 0.3333, 0.5, 0.3768], ["N", 0.5, 0.8333, 0.3768], ["N", 0.5, 0.3333, 0.3768], ["N", 0.6667, 0.6667, 0.3768], ["N", 0.8333, 1.0, 0.3768], ["N", 0.6667, 0.1667, 0.3768], ["N", 0.8333, 0.5, 0.3768], ["N", 0.0, 0.8333, 0.3768], ["N", 1.0, 0.3333, 0.3768], ["H", 0.3333, 1.0, 0.3543], ["H", 0.1667, 0.1667, 0.3543], ["H", 0.3333, 0.5, 0.3543], ["H", 0.5, 0.8333, 0.3543], ["H", 0.6667, 0.6667, 0.3543], ["H", 0.6667, 0.1667, 0.3543], ["H", 0.8333, 0.5, 0.3543], ["H", 0.0, 0.8333, 0.3543], ["H", 1.0, 0.3333, 0.3543], ["Ga", 0.0022, 0.5045, 0.9999], ["Ga", 0.1647, 0.839, 0.0005], ["Ga", 0.0029, 0.007, 0.0], ["Ga", 0.1673, 0.3354, 0.0013], ["Ga", 0.3398, 0.6709, 0.9998], ["Ga", 0.337, 0.1646, 0.0003], ["Ga", 0.5024, 0.4987, 0.0099], ["Ga", 0.6703, 0.834, 0.9995], ["Ga", 0.5075, 0.9986, 0.9992], ["Ga", 0.67, 0.3329, 0.9985], ["Ga", 0.8339, 0.665, 0.0005], ["Ga", 0.8365, 0.1737, 0.0003], ["N", 0.1704, 0.6706, 0.0135], ["N", 0.3389, 0.9996, 0.0141], ["N", 0.1725, 0.1712, 0.0145], ["N", 0.3348, 0.5009, 0.0149], ["N", 0.5053, 0.8333, 0.0149], ["N", 0.5035, 0.3321, 0.0149], ["N", 0.6687, 0.6676, 0.0155], ["N", 0.8344, 0.0049, 0.0138], ["N", 0.6694, 0.1685, 0.0144], ["N", 0.8349, 0.4993, 0.0144], ["N", 0.9968, 0.8366, 0.0148], ["N", 0.0032, 0.3383, 0.0148], ["Ga", 0.1668, 0.6673, 0.0569], ["Ga", 0.3345, 0.9993, 0.0571], ["Ga", 0.1673, 0.1668, 0.0574], ["Ga", 0.3312, 0.5003, 0.0586], ["Ga", 0.501, 0.834, 0.0573], ["Ga", 0.5007, 0.3304, 0.0584], ["Ga", 0.6695, 0.6696, 0.0587], ["Ga", 0.8335, 0.001, 0.057], ["Ga", 0.6669, 0.1666, 0.0571], ["Ga", 0.8335, 0.4994, 0.0572], ["Ga", 0.9997, 0.8341, 0.0574], ["Ga", 0.9995, 0.3339, 0.0576], ["N", 0.0, 0.5, 0.0716], ["N", 0.1667, 0.8333, 0.0716], ["N", 0.0, 0.0, 0.0716], ["N", 0.1667, 0.3333, 0.0716], ["N", 0.3333, 0.6667, 0.0716], ["N", 0.3333, 0.1667, 0.0716], ["N", 0.5, 0.5, 0.0716], ["N", 0.6667, 0.8333, 0.0716], ["N", 0.5, 0.0, 0.0716], ["N", 0.6667, 0.3333, 0.0716], ["N", 0.8333, 0.6667, 0.0716], ["N", 0.8333, 0.1667, 0.0716], ["Ga", 0.0, 0.5, 0.1149], ["Ga", 0.1667, 0.8333, 0.1149], ["Ga", 0.0, 0.0, 0.1149], ["Ga", 0.1667, 0.3333, 0.1149], ["Ga", 0.3333, 0.6667, 0.1149], ["Ga", 0.3333, 0.1667, 0.1149], ["Ga", 0.5, 0.5, 0.1149], ["Ga", 0.6667, 0.8333, 0.1149], ["Ga", 0.5, 0.0, 0.1149], ["Ga", 0.6667, 0.3333, 0.1149], ["Ga", 0.8333, 0.6667, 0.1149], ["Ga", 0.8333, 0.1667, 0.1149], ["N", 0.1667, 0.6667, 0.1291], ["N", 0.3333, 1.0, 0.1291], ["N", 0.1667, 0.1667, 0.1291], ["N", 0.3333, 0.5, 0.1291], ["N", 0.5, 0.8333, 0.1291], ["N", 0.5, 0.3333, 0.1291], ["N", 0.6667, 0.6667, 0.1291], ["N", 0.8333, 1.0, 0.1291], ["N", 0.6667, 0.1667, 0.1291], ["N", 0.8333, 0.5, 0.1291], ["N", 0.0, 0.8333, 0.1291], ["N", 1.0, 0.3333, 0.1291], ["Ga", 0.1667, 0.6667, 0.1724], ["Ga", 0.3333, 1.0, 0.1724], ["Ga", 0.1667, 0.1667, 0.1724], ["Ga", 0.3333, 0.5, 0.1724], ["Ga", 0.5, 0.8333, 0.1724], ["Ga", 0.5, 0.3333, 0.1724], ["Ga", 0.6667, 0.6667, 0.1724], ["Ga", 0.8333, 1.0, 0.1724], ["Ga", 0.6667, 0.1667, 0.1724], ["Ga", 0.8333, 0.5, 0.1724], ["Ga", 0.0, 0.8333, 0.1724], ["Ga", 1.0, 0.3333, 0.1724], ["N", 0.0, 0.5, 0.1866], ["N", 0.1667, 0.8333, 0.1866], ["N", 0.0, 0.0, 0.1866], ["N", 0.1667, 0.3333, 0.1866], ["N", 0.3333, 0.6667, 0.1866], ["N", 0.3333, 0.1667, 0.1866], ["N", 0.5, 0.5, 0.1866], ["N", 0.6667, 0.8333, 0.1866], ["N", 0.5, 0.0, 0.1866], ["N", 0.6667, 0.3333, 0.1866], ["N", 0.8333, 0.6667, 0.1866], ["N", 0.8333, 0.1667, 0.1866], ["Ga", 0.0, 0.5, 0.2299], ["Ga", 0.1667, 0.8333, 0.2299], ["Ga", 0.0, 0.0, 0.2299], ["Ga", 0.1667, 0.3333, 0.2299], ["Ga", 0.3333, 0.6667, 0.2299], ["Ga", 0.3333, 0.1667, 0.2299], ["Ga", 0.5, 0.5, 0.2299], ["Ga", 0.6667, 0.8333, 0.2299], ["Ga", 0.5, 0.0, 0.2299], ["Ga", 0.6667, 0.3333, 0.2299], ["Ga", 0.8333, 0.6667, 0.2299], ["Ga", 0.8333, 0.1667, 0.2299], ["N", 0.1667, 0.6667, 0.2441], ["N", 0.3333, 1.0, 0.2441], ["N", 0.1667, 0.1667, 0.2441], ["N", 0.3333, 0.5, 0.2441], ["N", 0.5, 0.8333, 0.2441], ["N", 0.5, 0.3333, 0.2441], ["N", 0.6667, 0.6667, 0.2441], ["N", 0.8333, 1.0, 0.2441], ["N", 0.6667, 0.1667, 0.2441], ["N", 0.8333, 0.5, 0.2441], ["N", 0.0, 0.8333, 0.2441], ["N", 1.0, 0.3333, 0.2441], ["H", 0.3333, 1.0, 0.2666], ["H", 0.1667, 0.1667, 0.2666], ["H", 0.3333, 0.5, 0.2666], ["H", 0.5, 0.8333, 0.2666], ["H", 0.6667, 0.6667, 0.2666], ["H", 0.6667, 0.1667, 0.2666], ["H", 0.8333, 0.5, 0.2666], ["H", 0.0, 0.8333, 0.2666], ["H", 1.0, 0.3333, 0.2666], ["O", 0.9072, 0.7372, 0.8405], ["O", 0.4008, 0.4013, 0.912], ["O", 0.8811, 0.9539, 0.836], ["O", 0.8423, 0.9261, 0.7829], ["Sm", 0.7042, 0.999, 0.6908], ["Nb", 0.9762, 0.8944, 0.8079], ["O", 0.8135, 0.6473, 0.9609], ["Nb", 0.258, 0.0268, 0.7484], ["O", 0.2196, 0.6948, 0.8627], ["O", 0.6955, 0.12, 0.7314], ["O", 0.6761, 0.5906, 0.9027], ["Sm", 0.5058, 0.1656, 0.6905], ["O", 0.0097, 0.6928, 0.9072], ["O", 0.8631, 0.2073, 0.9589], ["O", 0.6071, 0.3175, 0.8982], ["O", 0.6542, 0.3232, 0.6591], ["O", 0.1242, 0.0181, 0.8991], ["O", 0.6349, 0.0751, 0.8975], ["Sm", 0.7226, 0.7619, 0.8676], ["O", 0.1213, 0.2776, 0.7219], ["Sm", 0.7239, 0.7371, 0.7525], ["Sm", 0.0348, 0.3936, 0.8063], ["O", 0.3659, 0.964, 0.7231], ["O", 0.4918, 0.7836, 0.7099], ["Sm", 0.9779, 0.0922, 0.7479], ["O", 0.1768, 0.3463, 0.6601], ["Sm", 0.8141, 0.4871, 0.6865], ["O", 0.5376, 0.5441, 0.8509], ["O", 0.0027, 0.0261, 0.6601], ["O", 0.6552, 0.302, 0.7799], ["Nb", 0.0161, 0.3531, 0.9359], ["O", 0.6603, 0.8004, 0.6621], ["O", 0.6131, 0.3503, 0.8419], ["Nb", 0.0893, 0.5089, 0.8731], ["O", 0.005, 0.5047, 0.9584], ["O", 0.0226, 0.2229, 0.9094], ["O", 0.8765, 0.1901, 0.8388], ["O", 0.9234, 0.4225, 0.7258], ["O", 0.5997, 0.5475, 0.786], ["Sm", 0.5123, 0.6257, 0.9338], ["Sm", 0.0337, 0.1206, 0.8663], ["Sm", 0.0226, 0.6526, 0.7509], ["O", 0.3461, 0.2495, 0.8618], ["O", 0.1376, 0.8376, 0.6623], ["Sm", 0.4173, 0.1575, 0.8244], ["O", 0.2548, 0.5691, 0.7879], ["O", 0.825, 0.92, 0.7183], ["O", 0.8832, 0.2147, 0.7749], ["O", 0.1624, 0.3513, 0.9601], ["O", 0.8152, 0.6533, 0.6588], ["O", 0.5816, 0.8116, 0.8384], ["Sm", 0.78, 0.5256, 0.8133], ["O", 0.5051, 0.9842, 0.663], ["O", 0.3264, 0.9181, 0.9024], ["Sm", 0.5165, 0.3707, 0.7513], ["O", 0.9116, 0.3854, 0.9015], ["Sm", 0.4703, 0.8821, 0.8717], ["Sm", 0.3734, 0.7748, 0.7537], ["O", 0.2211, 0.8574, 0.7694], ["Sm", 0.104, 0.4382, 0.695], ["Sm", 0.2991, 0.8059, 0.6836], ["O", 0.66, 0.321, 0.9587], ["Nb", 0.5145, 0.6485, 0.6836], ["Sm", 0.7214, 0.0033, 0.8101], ["Nb", 0.5084, 0.4014, 0.8782], ["Sm", 0.9436, 0.8371, 0.6863], ["O", 0.8658, 0.6646, 0.7229], ["O", 0.109, 0.9862, 0.7215], ["Sm", 0.4945, 0.1274, 0.9305], ["O", 0.1031, 0.0255, 0.7772], ["O", 0.8344, 0.1793, 0.6637], ["Sm", 0.7953, 0.4921, 0.9265], ["O", 0.856, 0.9359, 0.8985], ["O", 0.5583, 0.7847, 0.9018], ["O", 0.6865, 0.8147, 0.9596], ["O", 0.0046, 0.5129, 0.662], ["O", 0.9171, 0.4777, 0.7828], ["O", 0.3566, 0.6666, 0.96], ["O", 0.3506, 0.1597, 0.6591], ["Sm", 0.9498, 0.8435, 0.934], ["O", 0.6596, 0.3406, 0.7228], ["Sm", 0.7369, 0.9994, 0.93], ["Sm", 0.2066, 0.1977, 0.9317], ["O", 0.3497, 0.1673, 0.9603], ["Sm", 0.2174, 0.731, 0.9345], ["Sm", 0.1955, 0.1854, 0.6851], ["O", 0.0138, 0.0356, 0.9602], ["Sm", 0.735, 0.2507, 0.864], ["O", 0.1399, 0.8423, 0.961], ["O", 0.1489, 0.4055, 0.8526], ["O", 0.4884, 0.5006, 0.6596], ["O", 0.9397, 0.4737, 0.845], ["O", 0.5596, 0.7923, 0.777], ["O", 0.546, 0.0573, 0.8356], ["Nb", 0.7779, 0.291, 0.7517], ["O", 0.9052, 0.73, 0.783], ["O", 0.3719, 0.1695, 0.7771], ["O", 0.1486, 0.9935, 0.8325], ["O", 0.1944, 0.6504, 0.7212], ["Sm", 0.4587, 0.6164, 0.8101], ["O", 0.3591, 0.2021, 0.7213], ["O", 0.1714, 0.5183, 0.9119], ["Sm", 0.1262, 0.8474, 0.8713], ["O", 0.5398, 0.9949, 0.9595], ["O", 0.5585, 0.5744, 0.7175], ["O", 0.3462, 0.6426, 0.6633]]}, "definitions": "The barrier for holes is the channel's valence edge less the insulator's, and that for electrons is the insulator's conduction edge less the channel's. By our own rule, the glass's valence edge passes over one filled level for every 20 anions, which in oxides usually puts it 0.2 to 0.7 eV under the highest, and with nitrogen can put it further. Its conduction edge passes over up to as many empty levels that are spread over fewer than ten atoms.", "run_times": ["r²SCAN and HSE06 on the channel's crystal in our DFT code (4 atoms): 11 s on 16 vCPUs (Intel Xeon).", "melt, quench and vibrations of the glass with PET-MAD, 6 runs (97 atoms): 1,228 to 1,365 s each on 4 vCPUs (AMD EPYC).", "r²SCAN relaxation of the glass in our DFT code, 6 runs (97 atoms): 435 to 869 s each on 16 vCPUs (Intel Xeon).", "levels of the glass in our DFT code, once with HSE06 and twice with dielectric-dependent PBE0, 6 runs (97 atoms): 341 to 503 s each on 16 vCPUs (Intel Xeon).", "melt and quench of the insulator on the channel with PET-MAD, 10 runs (274 atoms): 863 to 1,478 s each on 16 vCPUs (AMD EPYC).", "r²SCAN relaxation of the stack in our DFT code, 10 runs (364 atoms): 474 to 1,004 s each on 16 vCPUs (Intel Xeon)."]}